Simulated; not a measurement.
{"step": "CH3CH(CH3)OH* → CH3CH(CH3)O* + H*", "face": "Mo(110)", "about": "Part of a network of reactions for the thermal atomic layer deposition of Mo on itself. The slab was cut from the crystal at rev-vdW-DF2's lattice (a = 3.149 Å), and is 6.7 Å thick, with its lowest 50% of atoms held. In rev-vdW-DF2's tests of this slab with Cl, CO and an adatom, a finer k-mesh than the energies' moved an energy of adsorption by up to 0.03 eV (1.5%), a wider cell (where the site was the same) by 0.02 eV (0.8%), and more held layers by 0.02 eV (0.9%), where the percentages are of those energies' mean size. ", "method": "Plane-wave PAW DFT in our DFT code. rev-vdW-DF2 made the structures and vibrations, from starts that learned potentials proposed, and r²SCAN+rVV10, optB88-vdW and RPBE are single points on those structures. optB88-vdW is close kin to rev-vdW-DF2, so their agreement shows little, and RPBE has no dispersion, so it binds large fragments too weakly. A star marks what is adsorbed. Each fragment is alone in its cell on a clean face, where a film that grows is crowded and rough. Energies are electronic, with no zero-point energy unless they say so. The slab is Mo64, with its lowest 32 atoms held, in a cell of 1.12 nm² by 25 Å, with a dipole correction. Its k-mesh is 2×2 shifted for structures and 3×3 for energies, which are extrapolated from a Gaussian smearing of 0.2 eV. Each energy had a search for lower electronic states. rev-vdW-DF2's also tested for a magnet, and the other methods have spin only where it found one. Wavenumbers are with the slab held still, so by the reduced mass the stretch of a bond to one of its atoms is too low, by up to about half where that atom is much the lighter. Reactants and products are each at their lowest found, and apart, from runs that aren't among those timed here. Free molecules and solids were relaxed in rev-vdW-DF2 too, in cells and meshes of their own, and each method has one cutoff for them and the slab. Atoms count as bonded within 1.22 times the sum of their covalent radii plus 0.1 Å, and hollows of different stacking aren't told apart.", "search": "The learned potential PET-MAD began 18 scans and 40 guesses with the bonds half made, and refined the lowest, which it also tried at 24 other places. Another learned potential climbed from 32 copies of the lowest tops. DFT tried 4 of the lowest paths, and a lower one may exist. Moves between sites and conformers are taken to be faster than the step. One calculator jumped between all these structures, which is the likely cause of any warning on its trajectory's energy.", "known_errors": ["Against 15 barriers of small molecules on Ru, Rh, Ir and NiAl, derived from measurements (three are those of functionals that match molecular beams, one of them RPBE), the mean absolute error was 0.41 eV (46% of the mean size) in rev-vdW-DF2, 0.50 (55%) in r²SCAN+rVV10, 0.35 (39%) in optB88-vdW and 0.16 (18%) in RPBE. On average rev-vdW-DF2 put the 7 from the gas 0.56 eV (77%) too low, the 5 splittings on the surface 0.29 eV (31%) too low and the 3 recombinations 0.28 eV (22%) too high. In rev-vdW-DF2, 29 differences between them of over 0.2 eV (0.87 on average) were 58% off, and 86% had the right sign. So rev-vdW-DF2 missed our pass mark (0.2 eV and 25%, with differences under 50% off and 85% right in sign). RPBE met it. Trends between faces are barely tested. No measured case had a halogen, a precursor or a large ligand, or was on Mo or a silicide.", "A random 162 steps were searched again on PET-MAD alone, about three times as hard and from another seed. In rev-vdW-DF2 its top was over 0.1 eV lower (about 14% of a typical barrier) in 24, and that much higher in 11. Only 10 of the lower ones were converged saddles that lead to the products, and those were at most 0.5 eV lower.", "As a test of the program alone, VASP made r²SCAN+rVV10 single points on the same structures for 1099 steps of smaller fragments without spin. Its barriers differed from our DFT code's by a mean 0.004 eV (0.6% of their mean size), and by at most 0.03."], "outcome": "The top is a saddle that was converged on DFT's forces, with a negative curvature along its mode. DFT relaxations from its two sides gave the structures before and after it. Those could stop at 0.05 eV/Å, so either may be a shelf and no true minimum.", "top_above_the_reactants_eV": {"rev-vdW-DF2": 0.28, "r²SCAN+rVV10": 0.29, "optB88-vdW": 0.3, "RPBE": 0.37, "range": "0.09 eV, 29% of their mean size (0.02 eV without RPBE)"}, "top_above_the_free_molecule_eV": {"rev-vdW-DF2": -0.75, "r²SCAN+rVV10": -0.9, "optB88-vdW": -0.78, "RPBE": 0.24, "range": "1.14 eV, 171% of their mean size (0.15 eV without RPBE)", "signs": "differ, but only by RPBE's"}, "reaction_energy_eV": {"rev-vdW-DF2": -1.58, "r²SCAN+rVV10": -1.7, "optB88-vdW": -1.6, "RPBE": -1.34, "range": "0.36 eV, 23% of their mean size (0.12 eV without RPBE)", "signs": "agree"}, "rates": {"about": "By transition-state theory, at kT/h over the highest in free energy of the top and the two sides, with no tunnelling, diffusion or count of equivalent paths. Where two fragments meet, a constant is per site, and is to be multiplied by both coverages. The adsorbate's atoms vibrate harmonically on a rigid slab, with imaginary modes and those under 50 cm⁻¹ raised to that, which understates the entropy of what is loosely bound.", "°C": [200, 300, 400], "forward": {"rev-vdW-DF2_zero_point_change_to_the_top_eV": -0.18, "rev-vdW-DF2_prefactor_over_the_top_at_300_°C_per_s": "7.5e+12", "log10_rate_constant_per_s": {"rev-vdW-DF2": [11.7, 12.0, 12.1], "r²SCAN+rVV10": [11.6, 11.9, 12.1], "optB88-vdW": [11.5, 11.8, 12.0], "RPBE": [10.8, 11.2, 11.5], "range": [0.9, 0.8, 0.6], "range_without_RPBE": [0.2, 0.2, 0.1]}}, "backward": {"rev-vdW-DF2_zero_point_change_to_the_top_eV": -0.05, "rev-vdW-DF2_prefactor_over_the_top_at_300_°C_per_s": "2.6e+13", "log10_rate_constant_per_s": {"rev-vdW-DF2": [-6.0, -2.5, -0.1], "r²SCAN+rVV10": [-7.3, -3.6, -1.1], "optB88-vdW": [-6.4, -2.9, -0.4], "RPBE": [-4.4, -1.2, 1.0], "range": [2.9, 2.4, 2.1], "range_without_RPBE": [1.3, 1.1, 1.0]}}, "from_the_gas": {"about": "Of an ideal gas that is trapped at every collision, and then either leaves or takes this step, on 15 sites a nm².", "collisions_per_site_and_s_at_10_Pa": [10000.0, 9500.0, 8700.0], "log10_chance_per_collision": {"rev-vdW-DF2": [0.0, 0.0, 0.0], "r²SCAN+rVV10": [0.0, 0.0, 0.0], "optB88-vdW": [0.0, 0.0, 0.0], "RPBE": [-5.3, -5.0, -4.7], "range": [5.3, 5.0, 4.7], "range_without_RPBE": [0.0, 0.0, 0.0]}}}, "in_rev-vdW-DF2": {"apart": {"CH3CH(CH3)OH*": "O to 2 Mo", "CH3CH(CH3)O*": "O to 3 Mo", "H*": "H to 3 Mo"}, "along_the_path": {"before": {"eV_against_the_top_on_the_structures_mesh": -0.15, "parting_O11–H12_Å": 1.0, "bonded": "O to 2 Mo"}, "top": {"eV_against_the_top_on_the_structures_mesh": 0.0, "parting_O11–H12_Å": 1.18, "bonded": "O to 2 Mo"}, "after": {"eV_against_the_top_on_the_structures_mesh": -1.83, "parting_O11–H12_Å": 2.8, "bonded": "O to 3 Mo; H to 3 Mo"}}, "at_the_top": {"bonds_to_the_slab_Å": {"O11–Mo(s)": [2.26, 2.31]}, "own_bonds_Å": {"C1–C5": 1.51, "C5–C7": 1.52, "C5–O11": 1.49, "O11–H12": 1.18}, "bader_charge_e": -0.37, "bader_charges_e": {"C1": 0.01, "C5": 0.4, "C7": 0.02, "O11": -1.08}, "work_function_eV": {"clean": 4.84, "with_it": 4.08}, "d_band_centre_of_the_bonded_atoms_when_clean_eV": -0.21, "largest_move_of_a_slab_atom_Å": 0.1, "wavenumbers_cm-1": "1031i 33 42 57 141 171 226 241 296 386 428 494 748 790 876 910 915 1065 1124 1152 1283 1308 1322 1349 1365 1419 1422 1434 1446 2912 2930 2938 2980 3001 3010 3019", "structure_Å": "C1 0.00 0.00 3.42; H2 -0.89 -0.39 2.90; H3 -0.10 -0.23 4.49; H4 0.89 -0.52 3.03; C5 0.13 1.50 3.24; H6 -0.78 2.00 3.61; C7 1.37 2.09 3.86; H8 1.36 1.93 4.94; H9 2.27 1.62 3.44; H10 1.42 3.18 3.67; O11 0.15 1.81 1.78; H12 -0.46 2.78 1.50; Mo(s) -1.29 1.41 0.02; Mo(s) 1.54 1.34 0.07"}}, "notes": ["No barrier was sought between the gas and its adsorbed state."], "run_times": ["a search for a fragment's poses with the learned potential PET-MAD (76 atoms): 435 s on 16 vCPUs (AMD EPYC).", "a search for a step's saddles with the learned potential PET-MAD (76 atoms): 920 s on 16 vCPUs (AMD EPYC).", "rev-vdW-DF2 search for a saddle and its ends in our DFT code, with the learned potential PET-MAD choosing the steps, 2 runs (76 atoms): 769 to 1,273 s each on 16 vCPUs (AMD EPYC).", "rev-vdW-DF2 relaxation of a slab in our DFT code (64 atoms): 29 s on 16 vCPUs (AMD EPYC).", "rev-vdW-DF2 single point on a slab in our DFT code, with a search for lower electronic states, 3 runs (64 to 76 atoms): 20 to 305 s each on 16 vCPUs (AMD EPYC).", "r²SCAN+rVV10 single point on a slab in our DFT code, with a search for lower electronic states, 2 runs (64 to 76 atoms): 166 to 175 s each on 16 vCPUs (AMD EPYC).", "optB88-vdW single point on a slab in our DFT code, with a search for lower electronic states, 2 runs (64 to 76 atoms): 41 to 88 s each on 16 vCPUs (AMD EPYC).", "RPBE single point on a slab in our DFT code, with a search for lower electronic states, 2 runs (64 to 76 atoms): 45 to 51 s each on 16 vCPUs (AMD EPYC).", "searches for saddles and their ends with a learned potential, and not DFT (76 atoms): 22 s on one shared H100.", "rev-vdW-DF2 force constants of an adsorbate by finite differences in our DFT code, 2 runs (76 atoms): 696 to 703 s each on 16 vCPUs (AMD EPYC)."]}